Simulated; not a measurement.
{"material": "amorphous SiO₂/largely crystalline HfO₂ with an oxide layer of 50% Ag and 50% V", "family": "dipole layers between amorphous silica and largely crystalline hafnia", "design": {"dopant": "Ag", "codopant": "V", "share": 50}, "added_cations_1e14_per_cm2": {"Ag": 3.63, "V": 3.63}, "method": "Learned potentials made this structure. NEP89 quenched the two films, and PET-MAD relaxed them, and then, with every mass set to 25 u, melted the middle of the stack at 5000 K, held it at 3200 K for 4.5 ps, cooled it to 1400 K in 9 ps and then to 100 K, and relaxed it. r²SCAN at 500 eV (PAW, Γ point, dipole correction) then relaxed it for up to 12 steps, towards 0.12 eV/Å. Atoms tagged 0 stayed where the potentials put them, and those tagged 2 moved as one body. The undoped stacks' and crystalline oxides' values were calculated beforehand in the DFT code, with the same PAW files. A threshold shift is the vacuum step of a blank, which is the same stack with a layer of HfO₂, less this stack's.", "check_against_measurements": "This method missed its check: for six elements, differences between mean shifts were 0.32 V off, where 0.25 was allowed and predicting no change gives 0.44. That supports a large change's direction, and not its size. The other quantities are unchecked. No measured shift was compared for Ag. No measured shift was compared for V.", "limits": "There is no silicon channel, gate metal or fixed charge, and the layer was put at the interface by hand. The potentials have no explicit long-range electrostatics. PET-MAD's energies favour large dipoles more than r²SCAN's do, so it probably exaggerates differences between layers. The slab's free faces can set its gap. The melt's height is fixed by an assumed volume for each oxide, which the added thickness mostly repeats.", "note": "This is one small glass. Its step scatters from glass to glass by 0.6 to 1.2 V, depending on the layer, so only the mean of many is a prediction. A state's shares are as the DFT code divides it among the atoms, and another division would give other shares.", "zero_of_the_shifts": "The blank only adds HfO₂ to HfO₂, which should shift nothing, yet its vacuum step lies 0.26 ± 0.05 V from that of the stack with no layer, for an unknown cause. So the zero of these shifts is unsure by about that much, and those from the blank were mostly more negative than the measured ones.", "threshold_shift_of_all_cells_V": {"mean": -0.588, "standard_error": 0.077, "cells": 123, "mean_from_the_stack_with_no_layer": -0.32}, "r2SCAN": {"vacuum_step_hafnia_less_silica_eV": 0.0, "slab_gap_eV": 1.146, "highest_filled_state_shares": {"O": 0.5, "Si": 0.0, "Hf": 0.03, "V": 0.0, "Ag": 0.46}, "lowest_empty_state_shares": {"O": 0.2, "Si": 0.02, "Hf": 0.0, "V": 0.75, "Ag": 0.03}, "threshold_shift_V": -1.619, "largest_force_left_eV_per_angstrom": 0.069, "dopants": {"Ag": {"effective_coordination_number": 3.06, "oxygen_bond_angstrom": 2.275, "share_of_its_oxygens_on_Si": 0.62, "share_of_its_oxygens_on_Hf": 0.54}, "V": {"effective_coordination_number": 3.93, "oxygen_bond_angstrom": 1.733, "share_of_its_oxygens_on_Si": 0.41, "share_of_its_oxygens_on_Hf": 0.41}}, "Si_O_Si_bridges": 42, "oxygens_on_one_Si": 12, "O_O_bonds": 0}, "structure_from_the_learned_potentials": {"cell_angstrom": [10.5, 10.5, 30.0], "elements": "O O O O O O Si Si O Si Si O Si Si O O O Si O O O O O Si O Si O O O O O O Si O O Si Si Si O Si O O O O Si O O O Si O O Si Si Si O Si O O O Si O Si O O O Si O O O Si O O O Hf O Hf O O Hf O O O O O Hf Hf O O O O O O Hf O Hf O O O O Hf O O O O O O Hf Hf Hf Hf O O Hf O O O Hf Hf O O O Hf O O O Hf Hf Hf O Hf O O O Hf Hf O O Hf O O O O O Hf O V V Ag V O O V O Ag O O O Ag O O O O Ag O", "tags": "01001011010111000000111110000110010111011001010100001110001000111111111121122112221212221211211211112221111212112222212221212222212112111211211111111111111111111111", "positions_angstrom": [[6.141, 8.973, 7.743], [9.819, 5.902, 10.6], [9.391, 1.949, 9.502], [10.166, 5.298, 6.696], [1.025, 7.79, 10.276], [6.963, 2.756, 8.855], [8.352, 3.216, 9.637], [9.774, 10.457, 15.531], [1.742, 6.793, 5.924], [4.422, 8.687, 10.893], [8.683, 5.002, 7.303], [8.726, 0.505, 11.603], [7.601, 4.762, 12.141], [1.544, 9.902, 13.615], [5.403, 3.307, 6.897], [3.148, 7.397, 8.101], [1.824, 9.548, 8.426], [3.17, 6.574, 6.697], [3.683, 3.306, 8.875], [4.172, 9.455, 9.492], [4.105, 1.334, 13.245], [7.069, 1.67, 13.431], [8.828, 5.443, 12.949], [3.157, 3.889, 10.297], [5.292, 7.411, 10.504], [0.199, 6.823, 6.447], [8.494, 9.266, 7.019], [4.538, 7.1, 5.968], [6.724, 8.22, 5.447], [2.957, 2.631, 11.291], [4.285, 2.463, 16.127], [7.877, 6.436, 7.081], [0.592, 8.653, 9.012], [1.803, 4.703, 9.927], [10.077, 9.801, 9.496], [9.034, 0.417, 10.009], [1.588, 7.763, 11.774], [4.448, 10.198, 13.489], [7.638, 0.006, 9.257], [6.482, 4.976, 14.903], [3.075, 9.474, 13.952], [3.407, 5.007, 6.948], [8.854, 4.558, 8.876], [1.448, 6.244, 12.314], [5.357, 8.448, 6.386], [5.158, 5.724, 15.408], [4.016, 9.436, 6.728], [1.684, 0.632, 12.537], [8.147, 7.855, 6.236], [7.968, 3.675, 6.617], [6.979, 1.038, 6.909], [7.304, 10.127, 7.73], [2.67, 1.906, 12.701], [5.412, 5.824, 10.328], [5.465, 10.198, 14.682], [4.506, 4.257, 7.864], [0.11, 7.644, 7.849], [5.345, 5.358, 8.777], [5.036, 9.717, 12.011], [3.329, 9.028, 8.176], [9.567, 7.525, 5.469], [6.842, 2.643, 7.245], [8.02, 3.431, 11.234], [8.844, 10.394, 14.191], [3.133, 8.12, 11.641], [8.547, 1.081, 13.145], [4.235, 4.908, 11.001], [0.811, 10.223, 15.001], [6.849, 5.607, 11.003], [0.341, 3.269, 13.526], [0.813, 8.771, 12.74], [9.706, 2.147, 13.543], [10.308, 3.528, 24.551], [1.577, 0.623, 20.187], [8.42, 9.217, 19.448], [10.306, 10.219, 23.026], [5.057, 9.101, 22.738], [9.149, 9.323, 16.483], [5.093, 2.229, 20.327], [5.056, 6.379, 22.539], [5.057, 3.849, 22.729], [6.804, 3.53, 24.548], [7.168, 2.392, 20.317], [8.556, 9.104, 22.733], [4.661, 4.318, 17.06], [6.806, 4.968, 23.019], [10.309, 6.335, 24.491], [10.304, 1.086, 24.502], [1.586, 6.21, 19.187], [1.555, 9.099, 22.734], [6.405, 7.641, 20.532], [3.375, 5.026, 20.902], [1.556, 7.627, 24.123], [3.222, 10.05, 20.962], [5.168, 6.037, 20.196], [8.557, 3.854, 22.737], [10.331, 10.493, 20.984], [8.648, 5.996, 19.376], [6.857, 0.812, 16.658], [7.604, 9.774, 17.65], [5.064, 1.128, 22.542], [8.556, 6.381, 22.536], [3.303, 8.775, 24.553], [9.84, 2.339, 20.002], [3.851, 7.635, 20.108], [2.68, 2.4, 20.378], [5.921, 1.641, 15.274], [1.556, 2.38, 24.127], [5.118, 9.282, 20.051], [5.056, 7.628, 24.125], [5.441, 5.865, 18.226], [6.772, 4.911, 20.913], [10.308, 4.966, 23.019], [3.307, 6.332, 24.495], [1.561, 6.376, 22.537], [10.305, 8.776, 24.55], [3.306, 10.213, 23.025], [8.515, 7.521, 20.579], [6.806, 6.336, 24.494], [6.807, 8.777, 24.551], [8.557, 1.134, 22.542], [1.677, 4.139, 20.303], [1.558, 3.847, 22.733], [6.711, 10.304, 20.992], [3.308, 3.526, 24.55], [3.307, 4.965, 23.02], [8.556, 7.631, 24.121], [5.058, 2.382, 24.124], [3.309, 1.084, 24.494], [8.535, 4.035, 20.053], [1.552, 1.127, 22.544], [4.886, 0.684, 19.29], [7.807, 5.888, 15.292], [6.807, 10.219, 23.026], [8.492, 0.696, 20.436], [1.555, 9.351, 19.198], [0.024, 5.916, 16.695], [8.557, 2.381, 24.128], [1.028, 3.863, 18.341], [10.326, 4.672, 20.953], [6.811, 1.086, 24.502], [9.818, 1.437, 16.286], [8.608, 0.92, 18.411], [1.779, 7.923, 20.421], [0.266, 3.716, 11.959], [1.3, 5.421, 17.631], [9.494, 5.834, 14.615], [5.247, 7.661, 16.52], [9.837, 2.102, 17.99], [5.834, 8.959, 18.143], [0.943, 1.308, 18.329], [0.618, 5.209, 11.152], [0.108, 4.429, 14.598], [2.589, 1.687, 17.077], [1.898, 2.832, 13.77], [6.479, 3.651, 15.842], [6.513, 4.515, 13.333], [6.014, 1.572, 11.316], [8.896, 3.56, 18.04], [4.781, 3.521, 18.898], [2.824, 5.184, 16.852], [10.098, 7.263, 14.451], [7.736, 6.284, 17.475], [10.404, 7.754, 20.953]]}, "structure_after_r2SCAN": {"cell_angstrom": [10.5, 10.5, 30.0], "elements": "O O O O O O Si Si O Si Si O Si Si O O O Si O O O O O Si O Si O O O O O O Si O O Si Si Si O Si O O O O Si O O O Si O O Si Si Si O Si O O O Si O Si O O O Si O O O Si O O O Hf O Hf O O Hf O O O O O Hf Hf O O O O O O Hf O Hf O O O O Hf O O O O O O Hf Hf Hf Hf O O Hf O O O Hf Hf O O O Hf O O O Hf Hf Hf O Hf O O O Hf Hf O O Hf O O O O O Hf O V V Ag V O O V O Ag O O O Ag O O O O Ag O", "tags": "01001011010111000000111110000110010111011001010100001110001000111111111121122112221212221211211211112221111212112222212221212222212112111211211111111111111111111111", "positions_angstrom": [[6.141, 8.973, 7.743], [9.842, 5.772, 10.659], [9.391, 1.949, 9.502], [10.166, 5.298, 6.696], [0.98, 7.752, 10.263], [6.963, 2.756, 8.855], [8.349, 3.206, 9.635], [9.834, 10.07, 15.511], [1.742, 6.793, 5.924], [4.451, 8.607, 10.841], [8.683, 5.002, 7.303], [8.77, 0.448, 11.606], [7.63, 4.654, 12.217], [1.637, 9.732, 13.611], [5.403, 3.307, 6.897], [3.148, 7.397, 8.101], [1.824, 9.548, 8.426], [3.17, 6.574, 6.697], [3.683, 3.306, 8.875], [4.172, 9.455, 9.492], [4.21, 1.164, 13.175], [7.241, 1.497, 13.581], [8.884, 5.218, 13.038], [3.184, 3.815, 10.327], [5.335, 7.352, 10.431], [0.199, 6.823, 6.447], [8.494, 9.266, 7.019], [4.538, 7.1, 5.968], [6.724, 8.22, 5.447], [3.046, 2.509, 11.271], [4.374, 1.918, 16.175], [7.877, 6.436, 7.081], [0.592, 8.653, 9.012], [1.804, 4.603, 10.004], [10.077, 9.801, 9.496], [9.037, 0.414, 10.011], [1.611, 7.645, 11.729], [4.542, 10.034, 13.434], [7.638, 0.006, 9.257], [6.469, 4.628, 14.95], [3.175, 9.322, 13.924], [3.407, 5.007, 6.948], [8.854, 4.558, 8.876], [1.506, 6.126, 12.281], [5.357, 8.448, 6.386], [5.089, 5.279, 15.447], [4.016, 9.436, 6.728], [1.781, 0.455, 12.512], [8.147, 7.855, 6.236], [7.968, 3.675, 6.617], [6.979, 1.038, 6.909], [7.304, 10.127, 7.73], [2.768, 1.736, 12.661], [5.452, 5.758, 10.354], [5.611, 9.95, 14.569], [4.506, 4.257, 7.864], [0.11, 7.644, 7.849], [5.345, 5.358, 8.777], [5.109, 9.574, 11.961], [3.329, 9.028, 8.176], [9.567, 7.525, 5.469], [6.842, 2.643, 7.245], [8.001, 3.362, 11.226], [8.954, 10.089, 14.132], [3.148, 8.013, 11.545], [8.674, 0.872, 13.199], [4.268, 4.836, 11.011], [0.898, 9.976, 15.01], [6.856, 5.544, 11.103], [0.448, 3.046, 13.518], [0.872, 8.604, 12.766], [9.884, 1.865, 13.622], [10.234, 2.793, 24.563], [1.513, -0.075, 20.206], [8.382, 8.526, 19.422], [10.233, 9.483, 23.038], [4.983, 8.365, 22.751], [9.208, 8.876, 16.378], [5.01, 1.622, 20.346], [4.982, 5.643, 22.551], [4.984, 3.113, 22.741], [6.731, 2.794, 24.561], [7.114, 1.681, 20.309], [8.483, 8.368, 22.745], [4.617, 3.787, 17.08], [6.733, 4.232, 23.032], [10.235, 5.599, 24.503], [10.231, 0.35, 24.515], [1.515, 5.549, 19.189], [1.482, 8.363, 22.746], [6.339, 6.951, 20.561], [3.295, 4.329, 20.908], [1.482, 6.891, 24.135], [3.122, 9.284, 20.979], [5.098, 5.362, 20.236], [8.484, 3.118, 22.749], [10.263, 9.786, 20.996], [8.547, 5.312, 19.458], [6.905, 0.282, 16.788], [7.673, 9.158, 17.621], [4.991, 0.392, 22.554], [8.483, 5.645, 22.549], [3.23, 8.039, 24.565], [9.835, 1.677, 20.057], [3.806, 6.95, 20.05], [2.627, 1.71, 20.429], [6.099, 1.24, 15.412], [1.483, 1.644, 24.14], [5.068, 8.615, 20.055], [4.982, 6.892, 24.138], [5.451, 5.223, 18.266], [6.659, 4.165, 20.934], [10.235, 4.23, 23.032], [3.234, 5.596, 24.507], [1.487, 5.64, 22.549], [10.231, 8.04, 24.562], [3.233, 9.477, 23.037], [8.465, 6.872, 20.618], [6.732, 5.6, 24.506], [6.733, 8.041, 24.564], [8.484, 0.398, 22.554], [1.607, 3.431, 20.319], [1.485, 3.111, 22.745], [6.676, 9.58, 20.996], [3.234, 2.79, 24.562], [3.234, 4.229, 23.032], [8.482, 6.895, 24.134], [4.984, 1.646, 24.136], [3.236, 0.348, 24.506], [8.459, 3.354, 20.133], [1.479, 0.391, 22.557], [4.755, 0.045, 19.377], [7.778, 5.568, 15.342], [6.733, 9.483, 23.039], [8.434, 0.004, 20.444], [1.468, 8.661, 19.202], [-0.099, 5.381, 16.732], [8.483, 1.645, 24.14], [0.919, 3.228, 18.326], [10.275, 3.987, 20.97], [6.737, 0.351, 24.514], [9.81, 1.001, 16.342], [8.71, 0.227, 18.442], [1.741, 7.275, 20.458], [0.298, 3.485, 11.955], [1.203, 4.803, 17.651], [9.55, 5.548, 14.817], [5.238, 7.115, 16.627], [9.867, 1.522, 18.077], [5.858, 8.412, 18.163], [0.99, 0.694, 18.365], [0.608, 5.043, 11.24], [0.227, 4.232, 14.547], [2.735, 1.077, 17.227], [2.02, 2.659, 13.742], [6.516, 3.283, 15.868], [6.518, 4.281, 13.353], [6.081, 1.68, 11.558], [8.81, 2.899, 18.144], [4.681, 2.894, 18.89], [2.729, 4.576, 16.885], [10.135, 6.973, 14.584], [7.704, 5.674, 17.538], [10.362, 7.039, 20.972]]}, "run_times": ["melt and quench of 2 cells with the learned potential PET-MAD, 64 runs (164 atoms): 2,254 to 5,257 s each on 4 vCPUs (AMD EPYC, Intel Xeon).", "r²SCAN relaxation, 126 runs (164 atoms): 85 to 1,202 s each on 16 vCPUs (AMD EPYC, Intel Xeon).", "HSE06 single point, 4 runs (164 atoms): 884 to 1,703 s each on 16 vCPUs (Intel Xeon)."]}